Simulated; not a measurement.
{"formula": "CaSc2I6", "space_group": "P-1", "property": "effective masses", "method": {"name": "r²SCAN+rVV10 without spin–orbit coupling or phonons, as the bare bands' conductivity masses, averaged over each edge's carriers at 300 K", "program": "The DFT code and BoltzTraP2 26.3.1"}, "notes": ["A carrier's mass is the harmonic mean over directions.", "The distance to the next band is the least at one k-point, among the states within 0.1 eV of the edge.", "The moments are held in their order, which a real crystal may have lost at 300 K. Another order, even of nearly the same energy, can halve or double a heavy mass.", "Values are capped at 50 mₑ. A heavier mass is only rough, and the interpolation's noise can make it far too light.", "The remaining notes are on the crystal's structure and ground state.", "Without a U, the gap in r²SCAN+rVV10 of a compound with moments on an open d shell can be several times too narrow.", "r²SCAN+rVV10 can choose the wrong magnetic order, or give one to a crystal that really has none."], "caution": "Some of these results are doubtful; see the notes after them.", "structure": {"cell": {"a": 8.209, "b": 8.37, "c": 10.881, "alpha": 111.14, "beta": 99.86, "gamma": 105.04}, "sites": [["Ca", "2i", 0.0028, 0.2553, 0.0054], ["Sc", "2i", 0.3637, 0.2392, 0.3568], ["Sc", "2i", 0.3754, 0.7794, 0.3721], ["I", "2i", 0.0745, 0.9152, 0.3161], ["I", "2i", 0.0905, 0.4254, 0.322], ["I", "2i", 0.2945, 0.0937, 0.0447], ["I", "2i", 0.2959, 0.5987, 0.0471], ["I", "2i", 0.3643, 0.9266, 0.6542], ["I", "2i", 0.3807, 0.4265, 0.6434]], "relaxed_in": "r²SCAN+rVV10", "starting_structure": "a calculated one from the Alexandria database"}, "values": {"electron_mass_mₑ": 12, "electron_masses_by_direction_mₑ": {"at 15° from the normal to the ac plane": 5.6, "at 9° from [1−11]": 20, "at 15° from [10−1]": "over 50"}, "electron_mass_within_layers_mₑ": 8.8, "electron_density_of_states_mass_mₑ": 8.3, "effective_density_of_conduction_states_at_300_K_per_cm3": 6e+20, "distance_to_the_next_conduction_band_of_its_spin_eV": 0.0, "hole_mass_mₑ": 7.5, "hole_masses_by_direction_mₑ": {"along b": 2.5, "at 23° from the normal to the bc plane": "over 50", "at 11° from [10−1]": "over 50"}, "hole_mass_within_layers_mₑ": 5.0, "hole_density_of_states_mass_mₑ": 7.6, "effective_density_of_valence_states_at_300_K_per_cm3": 5.2e+20, "distance_to_the_next_valence_band_of_its_spin_eV": 0.11}, "ground_state": {"method": "r²SCAN+rVV10", "program": "dft", "energy_above_hull_meV_per_atom": 12, "magnetic_order": "antiferromagnetic"}, "notes_on_the_results": {"notes": ["Electrons: 5.63 mₑ at 15° from the normal to the ac plane, 19.5 at 9° from [1−11] and 82 at 15° from [10−1], with a harmonic mean of 12.4. Within the layers the mass runs from 5.64 mₑ at 15° from the normal to the ac plane to 19.5 at 9° from [1−11], with a harmonic mean of 8.75. Their density-of-states mass, with all bands and valleys, is 8.30 mₑ. At the edge's own wavevector, the next band of its spin lies 0.11 eV higher. Among the states within 0.1 eV of the edge, that vertical distance falls to zero.", "Holes: 2.52 mₑ along b, 270 at 23° from the normal to the bc plane and 480 at 11° from [10−1], with a harmonic mean of 7.45. Within the layers the mass runs from 2.52 mₑ along b to 290 at 12° from [111], with a harmonic mean of 5.00, or 4.80 with the heavier counted as 50. Their density-of-states mass, with all bands and valleys, is 7.58 mₑ. At the edge's own wavevector, the next band of its spin lies 0.17 eV lower. Among the states within 0.1 eV of the edge, that vertical distance falls to about 0.11 eV.", "The gap of these bands, 0.55 eV, is well under HSE06's, 0.97, so their edges may be other states than the real ones, or have other shapes.", "The magnetic cell is twice as large as the crystal's primitive cell. That folds the bands, so the next band can be the same one, brought from another wavevector.", "The remaining notes are on the crystal's structure and ground state.", "The crystal's relaxation began in space group C2/m with 9 atoms in the primitive cell, and didn't keep that symmetry.", "The pattern of the opposed spins is in doubt, since the order that was lowest in rougher runs seems to lack a change of structure by which the ground state gained.", "Against the structure on which the magnetic orders were first compared, the lowest one's relaxation strains the crystal by up to 1.8% and shifts atoms by up to 0.28 Å."], "on_the_method": {"known_error": "We have no test on magnets or on bands as narrow as its electrons' and holes', whose masses depend strongly on the functional, and whose real carriers often hop as small polarons."}}, "run_times": {"this_property": ["r²SCAN+rVV10 single point with band energies, 5 runs (36 atoms, 96 k-points, spin-polarised): from 3.4 min (bands at 26 k-points) to 23 min (bands at 320 k-points) on 16 vCPUs (Intel Xeon), summing to 60 min.", "BoltzTraP2, band interpolation and Boltzmann transport (36 atoms, 18 bands, 189 irreducible k-points): 4 s on 4 vCPUs (AMD EPYC).", "Together these used 16 vCPU-hours."]}}